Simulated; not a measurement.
{"formula": "Sr2MnRh4Sb3", "space_group": "P-4m2", "property": "magnetic ground state among collinear orders", "method": {"name": "r²SCAN", "program": "dft", "known_error": "On metals of V to Ni other than oxides and halides in our tests, it told rightly whether a magnet has a net moment or is an antiferromagnet in 82 of 96, made strong magnets' net moments 14% too large on average, and gave moments to 13 of 22 that have no magnetic order. Its competing phases and elements may have used any of our builds. Put on one zero, their energies agreed within 0.13 meV per atom in nine of ten, but about one magnetic run in fifty ended in another state."}, "notes": ["The moments are spins alone, and a site's is that within a sphere whose radius is about 0.4 of its atom's shortest bond.", "The values with spin–orbit coupling rest on a further run, with no atom moved and the spins started along c. All the others leave it out.", "Plain r²SCAN's moments in the antiferromagnetic metals that we tested were about right where the measured ones are large, but 1 to 2 μB too high where those are about 2 μB or less. Plain r²SCAN also gives moments, small or large, to many metals that have no magnetic order."], "caution": "Some of these results are doubtful; see the notes after them.", "structure": {"cell": {"a": 4.421, "c": 10.858}, "sites": [["Sr", "2g", 0, 0.5, 0.2471], ["Mn", "1a", 0, 0, 0], ["Rh", "1c", 0.5, 0.5, 0.5], ["Rh", "1d", 0, 0, 0.5], ["Rh", "2g", 0, 0.5, 0.8738], ["Sb", "1b", 0.5, 0.5, 0], ["Sb", "2g", 0, 0.5, 0.6334]], "relaxed_in": "r²SCAN", "starting_structure": "a calculated one from the Alexandria database"}, "values": {"magnetic_order": "antiferromagnetic", "kind_of_order_is_decided_in_this_method": true, "net_moment_μB_per_formula_unit": 0.0, "site_moments_μB": {"Mn": [3.96, -3.96]}, "with_spin_orbit": {"sizes_of_spin_moments_μB": {"Mn": 3.95}}, "without_it_on_the_same_k_points": {"sizes_of_spin_moments_μB": {"Mn": 3.96}}, "list_of_orders": [{"order": "the ground state's order (spins opposed in all of the Mn–Mn pairs at 4.39 Å and all at 11.01 Å)", "energy_meV_per_magnetic_atom": -146}, {"order": "spins opposed in all of the Mn–Mn pairs at 4.39 Å and none at 11.01 Å", "energy_meV_per_magnetic_atom": -102}, {"order": "spins opposed in half of the Mn–Mn pairs at 4.39 Å and none at 11.01 Å", "energy_meV_per_magnetic_atom": -56}, {"order": "spins opposed in half of the Mn–Mn pairs at 4.39 Å and all at 11.01 Å", "energy_meV_per_magnetic_atom": -50}, {"order": "parallel spins", "energy_meV_per_magnetic_atom": 0}]}, "ground_state": {"method": "r²SCAN", "program": "dft", "energy_above_hull_meV_per_atom": 3}, "notes_on_the_results": {"notes": ["By their coarse meshes of k-points, the list's energies can be several meV off.", "Spins are opposed in all of the Mn–Mn pairs at 4.42 Å and in none at 6.25 Å. The spins form alternating (111) layers, 3.0 Å apart.", "This is the lowest state found from six collinear starts. The list's distances and energies, per Mn, are from rougher runs with fewer k-points, on the structure relaxed from parallel spins. With the two compared states relaxed and with the full k-points, this state lies 164 meV per Mn below parallel spins. The list leaves out further states, from −1.5 up."]}}